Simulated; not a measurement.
{"formula": "TaNb2Ru5B2", "space_group": "P4/mbm", "property": "relaxed structure and formation energy", "method": {"name": "r²SCAN", "program": "dft", "known_error": "On alloys and other crystals with few anions or none in our tests, it missed measured formation enthalpies by 0.05 eV per atom and volumes by 1.5% on average. Its competing phases and elements may have used any of our builds. Put on one zero, their energies agreed within 0.13 meV per atom in nine of ten, but about one magnetic run in fifty ended in another state."}, "notes": ["A learned potential took the relaxation's first steps, and DFT finished it. No distortion of lower symmetry was looked for, except any that an order of spins or orbitals brings, so the crystal may be unstable against one.", "The values with spin–orbit coupling rest on a further run, with no atom moved. All the others leave it out.", "The hull is built from a list of measured and predicted phases of these elements, in the same method. Most of those were relaxed by a learned potential and then loosely by DFT, which in a few left the potential's cell as it was.", "In our tests the cohesive energies of 22 transition metals missed by 0.4 eV per atom on average, and a compound carries its elements' errors in proportion.", "The states at the Fermi level are averaged over about 0.1 eV.", "A label such as Ru1 counts that element's sites, in the structure's order.", "Our list of phases has no other structure of this formula, so none was compared."], "structure": {"cell": {"a": 9.414, "c": 2.994}, "sites": [["Ta", "2a", 0, 0, 0], ["Nb", "4g", 0.1763, 0.6763, 0], ["Ru", "2c", 0, 0.5, 0.5], ["Ru", "8j", 0.0711, 0.2185, 0.5], ["B", "4g", 0.3789, 0.8789, 0]], "relaxed_in": "r²SCAN", "before_relaxation": {"source": "a calculated one from the Alexandria database", "space_group": "P4/mbm", "cell": {"a": 9.483, "c": 3.017}, "sites": [["Ta", "2a", 0, 0, 0], ["Nb", "4g", 0.1763, 0.6763, 0], ["Ru", "2c", 0, 0.5, 0.5], ["Ru", "8j", 0.0708, 0.2188, 0.5], ["B", "4g", 0.3788, 0.8788, 0]]}}, "values": {"formation_energy_eV_per_atom": -0.554, "energy_above_hull_meV_per_atom": 0, "cohesive_energy_eV_per_atom": 7.02, "band_gap_eV": 0.0, "states_at_fermi_level_per_eV_per_atom": 0.19, "unenhanced_sommerfeld_coefficient_mJ_per_K2_per_mol_of_atoms": 0.45, "density_g_per_cm3": 11.18, "volume_Å3_per_atom": 13.27, "magnetic_order": "none", "formation_energy_with_spin_orbit_eV_per_atom": -0.556, "band_gap_with_spin_orbit_eV": 0.0, "states_at_fermi_level_with_spin_orbit_per_eV_per_atom": 0.19, "dimensions_of_bonding": 3, "is_polar": false, "nearest_neighbours_Å": {"Ru–B": 2.18, "Ta–Ru": 2.63, "Nb–B": 2.7}, "neighbours": {"Ta": "8 Ru at 2.63 Å, 2 Ta at 2.99 Å and 4 Nb at 3.47 Å", "Nb": "3 B (1 at 2.70 and 2 at 2.85 Å), 10 Ru (2 at 2.78, 4 at 2.84 and 4 at 2.94 Å), 2 Nb at 2.99 Å and 2 Ta at 3.47 Å", "Ru1": "4 B at 2.20 Å, 6 Ru (4 at 2.73 and 2 at 2.99 Å) and 4 Nb at 2.78 Å", "Ru2": "2 B at 2.18 Å (87° apart), 2 Ta at 2.63 Å, 6 Ru at 2.73 to 3.06 Å and 4 Nb (2 at 2.84 and 2 at 2.94 Å)", "B": "6 Ru (4 at 2.18 and 2 at 2.20 Å) and 3 Nb (1 at 2.70 and 2 at 2.85 Å)"}, "lowest_mixture_of_other_formulas": [{"formula": "Nb3Ru5B2", "space_group": "P4/mbm", "share_of_atoms": 0.667, "formation_energy_eV_per_atom": -0.517, "structure_is_from": "the Materials Project"}, {"formula": "Ta3Ru5B2", "space_group": "P4/mbm", "share_of_atoms": 0.333, "formation_energy_eV_per_atom": -0.583, "structure_is_from": "the Materials Project"}], "energy_above_that_mixture_meV_per_atom": -16}, "notes_on_the_results": {"notes": ["The formation energy is relative to bcc Ta, bcc Nb, hcp Ru and α-rhombohedral B.", "No lower state came from starting with parallel spins.", "Its electrons could fill whole bands, but these overlap the next by at least 1.55 eV."]}, "run_times": {"relaxation_and_ground_state": ["The learned potential PET-MAD, first guess at the structure, which DFT may not use (20 atoms): 12 s on 4 vCPUs (AMD EPYC).", "r²SCAN single point, 4 runs (20 atoms): from 7 s (126 k-points, light settings) to 34 s (126 k-points, spin-polarised, light settings) on 4 vCPUs, summing to 76 s.", "r²SCAN single point (20 atoms, 324 k-points): 10 s on 16 vCPUs (Intel Xeon).", "r²SCAN relaxation (20 atoms, 144 k-points, 6 steps): 14 s on 16 vCPUs (Intel Xeon).", "r²SCAN single point with band energies (20 atoms, 162 k-points, bands at 114 k-points): 14 s on 16 vCPUs (AMD EPYC).", "r²SCAN single point with density of states (20 atoms, 90 k-points, 720-point k-mesh for the density of states): 12 s on 16 vCPUs (Intel Xeon).", "r²SCAN+SOC single point with density of states (20 atoms, 90 k-points, 720-point k-mesh for the density of states): 54 s on 16 vCPUs (Intel Xeon).", "Together these used 34 vCPU-minutes."]}}